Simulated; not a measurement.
{"formula": "ZrO2", "space_group": "P2_1/c", "property": "the elastic constants, and the bulk, shear and Young's moduli", "method": {"name": "small strains, starting from the crystal as relaxed in PBE", "program": "our DFT code", "run_in": "PBE", "as_run": ["Our DFT code strained the relaxed crystal, in PBE."], "in_general": "The cell is strained slightly along each independent direction, its atoms are relaxed, and the elastic constants are read from the stresses, in the ground state's own method and magnetic order. The moduli are Hill's means for a dense polycrystal at 0 K. They say how a perfect crystal gives at first, and nothing of when it yields or breaks. Our DFT code, VASP or ABINIT gives the forces and stresses, and our own scripts fit the constants to them. Outside our DFT code they also relax the atoms, and they correct VASP's stress for its cutoff."}, "notes": ["Our DFT code strained the relaxed crystal, in PBE."], "values": {"bulk_modulus_in_GPa": 187, "shear_modulus_in_GPa": 86, "Young's_modulus_in_GPa": 223}, "structure": {"cell": {"a": 5.19, "b": 5.242, "c": 5.379, "beta": 99.68}, "sites": [["Zr", "4e", 0.2243, 0.0438, 0.29], ["O", "4e", 0.0489, 0.7433, 0.5245], ["O", "4e", 0.4351, 0.1738, 0.6499]], "relaxed_in": "PBE", "starting_structure": "a measured one from the Crystallography Open Database"}, "notes_on_the_results": {"notes": ["Elastic constants in GPa (atoms relaxed under strains of about 1%, x along a and y in the plane of a and b): C₁₁ = 310, C₁₂ = 154, C₁₃ = 99.1, C₂₂ = 349, C₂₃ = 147, C₃₃ = 265, C₄₄ = 72.5, C₅₅ = 81.6, C₆₆ = 115, C₁₅ = 39.9, C₂₅ = −3.7, C₃₅ = −2.6, C₄₆ = −8.1.", "A polycrystal, by Hill's mean: bulk modulus 187 GPa, shear modulus 85.5 GPa, Young's modulus 223 GPa, Poisson's ratio 0.30."]}, "run_times": {"this_calculation": ["Our DFT code, PBE relaxation in a fixed cell for the elastic constants, 5 runs (12 atoms, 126 k-points): from 8 s (1 step) to 25 s (7 steps) on 4 vCPUs, summing to 1.7 min.", "Our DFT code, PBE relaxation in a fixed cell for the elastic constants, 4 runs (12 atoms, 126 k-points): from 11 s (5 steps) to 27 s (6 steps) on 16 vCPUs, summing to 65 s.", "Together these used 24 vCPU-minutes."]}}